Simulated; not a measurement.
{"film": "amorphous InGaZnO₄ of low density (5.24 g/cm³)", "defect": "one added H", "method": "Plane-wave PAW DFT in VASP 6.6.1, with the potentials In_d, Ga_d_GW, Zn, O and H, at 450 eV, in a periodic amorphous cell of about 72 metal atoms, made self-consistent at the one k-point (¼, ¼, ¼). Each run begins with a rough one in PBEsol, which in a charged cell gives a BRMIX warning, as it starts from neutral atoms. Every run is a single point at a structure that r²SCAN relaxed in our DFT code, in a cell that a learned potential had quenched. A defect's structure is a minimum from a search about one site. It needn't be the lowest there, nor its charge the stable one. The cell has one defect for about 100 O, and a uniform background cancels any charge. Its O are matched to the perfect film's by the least movement, which also names any vacant site, and a distance from the defect is from the nearest of that site and its H. r²SCAN and LAK are meta-GGAs, and HSE06 is a screened hybrid. A quadrupole coupling, as NMR sees it, is C_Q = eQV_zz/h, where V_zz is the largest principal value in size of the electric field gradient at the nucleus, with the atoms at rest and no spin. η is that tensor's asymmetry, from 0 to 1, and near 1 the sign of C_Q means little. Q is 2.85783 for ²H, −25.58 for ¹⁷O, 772 for ¹¹⁵In, 107 for ⁷¹Ga and 122 for ⁶⁷Zn, in mb (Pyykkö, Mol. Phys. 116, 1328, 2018), the last good to 8%. The cores are frozen, so their polarisation is left out. The atoms described are any H, any hydroxyl's O, the nearest metal to any H on metal and, where electrons are trapped, the nearby metal or pair of metals whose spheres gain most s electrons in r²SCAN. Beside an H, those must also match the metals that hold the electrons in our DFT code. If that leaves no O or no metal, the most changed one is added, which is that within 4 Å whose 1s level the defect moves most, up or down. In, Ga and Zn count as bonded to O within 2.65, 2.35 and 2.5 Å, and to H within 2.45, 2.2 and 2.25, and H to O within 1.3.", "film's_making": "The film is modelled by 8 cubic, periodic and stoichiometric cells of 168 atoms, with no surface and no hydrogen of their own. A learned potential cooled each from a melt, at 10 K/ps from 1,900 to 700 K, in a swollen box that it then released, which left it less dense, with wider voids. r²SCAN relaxed the cells to zero pressure, though a cube keeps a shear stress of about 1 GPa, and aged them: it put a vacancy (neutral, and +2) or a proton at each O, or a hydride beside each metal atom, relaxed, undid that and relaxed again, and kept any form that was over 0.04 eV lower with no O–O or metal–metal bond. A wider search can still find lower ones. A sputtered or ALD film isn't made so, and its structure may differ.", "known_errors": "Against PySCF's r²SCAN with all electrons in 11 small molecules, the gradients at In, Ga and Zn were on average 10 to 12% too small with the usual potentials, and 2 to 4% with semicore ones, which free the next s and p shells. With either they were about 4% too small at O, and 3% too large at H. In four cells of amorphous InGaZnO₄, semicore potentials raised In's by 10%, Ga's by 9% and Zn's by 4%. No value here is corrected for that. In five defects' cells with the usual potentials, a cutoff of 600 eV or four k-points moved an element's in r²SCAN by under 1% on average. No larger cell was tried, and no second code has repeated a film.", "lab_check": "Against seven measured couplings of Zn, Ga and O in crystalline oxides and hydroxides, r²SCAN's median miss was 20%, which misses our bar of 15%, LAK's 20% and HSE06's 18%. r²SCAN's were 20 to 26% too small at three Ga, 43% at the one Zn, and up to 17% too large at three O. With semicore potentials, which we tried afterwards, its median miss was 18%. We found none at In or H, or in a film.", "series": "Quadrupole couplings: added H atoms in amorphous InGaZnO₄ of low density (5.24 g/cm³)", "cell": {"name": "cell 5, site 92", "atoms_with_no_defect": "In24 Ga24 Zn24 O96", "side_Å": 13.19, "film's_density_g/cm³": 5.24}, "charge": "−1", "hydrogen_is": "a hydroxyl", "atoms_within_4_Å_of_the_defect_or_described_below,_by_their_numbers_in_this_cell,_xyz_in_Å": "H 168: 0.00 0.00 0.00; O 113: 0.01 0.68 -0.75; O 103: 0.17 -1.34 0.85; O 86: -1.04 1.50 1.76; Ga 34: -1.36 0.46 -2.09; In 2: 1.92 1.50 -0.85; In 4: 1.34 -2.36 -0.59; O 107: 2.67 -0.54 -0.60; In 10: -1.68 -2.20 0.53; O 149: -2.21 -1.04 -1.43; In 3: -1.27 2.86 -0.09; O 92: -2.56 1.64 -1.20; O 122: 1.78 0.03 2.80; O 116: 0.71 3.30 -0.62; O 94: -0.61 -3.37 -0.98; In 12: 0.76 -2.17 2.73; O 146: 2.96 1.76 0.94; Zn 66: -2.58 0.57 2.43; O 118: -3.27 -0.95 1.27; In 20: 3.34 -0.58 1.45; Zn 55: -3.75 0.01 -0.51; Ga 32: 2.10 1.83 2.59; O 148: 1.80 -2.22 -2.59; O 73: 2.61 -2.51 1.69; In 14: -0.53 1.33 -4.39", "about_this_form": ["Its H is bonded as at charge +1, and metals nearby trap the two further electrons. Except in Ga-rich films with no In, such forms nearly always lie over their site's form at +1 in HSE06, even with the Fermi level at the conduction edge."], "nuclei": [{"nucleus": "²H of atom 168", "is": "a hydroxyl's H", "neighbours_(and_how_many_O_each_metal_has)": "nearest O at 1.012 and 1.59 Å; its O has Ga at 1.93 Å (3 O), In at 2.09 Å (5 O), In at 2.62 Å (6 O)", "C_Q_MHz": {"r²SCAN": 0.168, "LAK": 0.165, "HSE06": 0.168}, "η": {"r²SCAN": 0.12, "LAK": 0.13, "HSE06": 0.13}}, {"nucleus": "¹⁷O of atom 113", "is": "a hydroxyl's O", "neighbours_(and_how_many_O_each_metal_has)": "Ga at 1.93 Å (3 O), In at 2.09 Å (5 O), In at 2.62 Å (6 O); H at 1.012 Å", "from_the_defect_Å": 1.01, "in_the_perfect_film": "Ga at 1.83 Å (4 O), In at 2.15 Å (5 O), In at 2.18 Å (5 O)", "moved_from_there_Å": 1.72, "in_the_perfect_film_in_r²SCAN": {"C_Q_MHz": 5.76, "η": 0.32}, "C_Q_MHz": {"r²SCAN": 5.12, "LAK": 5.01, "HSE06": 5.28}, "η": {"r²SCAN": 0.65, "LAK": 0.78, "HSE06": 0.61}}, {"nucleus": "¹¹⁵In of atom 14", "is": "a metal with a share of the trapped electrons", "neighbours": "O at 2.10, 2.12 and 2.15 Å; nearest metal Ga at 2.60 Å", "from_the_defect_Å": 4.62, "in_the_perfect_film": "O at 2.02, 2.09, 2.11, 2.15 and 2.35 Å; nearest metal Ga at 2.99 Å", "moved_from_there_Å": 0.32, "s_electrons_gained_in_r²SCAN": 0.12, "in_the_perfect_film_in_r²SCAN": {"C_Q_MHz": 235, "η": 0.51}, "C_Q_MHz": {"r²SCAN": -329, "LAK": -334, "HSE06": -351}, "η": {"r²SCAN": 0.82, "LAK": 0.77, "HSE06": 0.78}}, {"nucleus": "⁷¹Ga of atom 34", "is": "a metal with a share of the trapped electrons", "neighbours": "O at 1.85, 1.91 and 1.93 Å; nearest metal In at 2.60 Å", "from_the_defect_Å": 2.54, "in_the_perfect_film": "O at 1.80, 1.83, 1.85 and 1.95 Å; nearest metal Zn at 2.81 Å", "moved_from_there_Å": 0.35, "s_electrons_gained_in_r²SCAN": 0.08, "in_the_perfect_film_in_r²SCAN": {"C_Q_MHz": 24.4, "η": 0.81}, "C_Q_MHz": {"r²SCAN": -26.5, "LAK": -28.0, "HSE06": -27.8}, "η": {"r²SCAN": 0.48, "LAK": 0.47, "HSE06": 0.47}}], "other_atoms_within_4_Å": {"columns": "the atom (and its neighbours), its distance from the defect in Å, C_Q in MHz in the perfect film in r²SCAN, the same here in r²SCAN, LAK and HSE06, and η here in r²SCAN", "rows": ["O 103 (In3) 1.59 2.72 1.87 1.72 1.99 0.26", "O 86 (InGaZn) 2.54 4.46 4.42 4.18 4.52 0.30", "In 2 (5 O) 2.58 -148 128 126 135 0.57", "In 4 (6 O, was 5 O) 2.78 269 224 222 236 0.49", "O 107 (In3Zn) 2.79 -2.59 2.68 2.51 2.83 0.44", "In 10 (6 O) 2.82 -289 -250 -248 -260 0.98", "O 149 (InGaZn2) 2.83 3.41 3.24 2.98 3.36 0.67", "In 3 (6 O, was 5 O) 3.13 -195 217 215 227 0.83", "O 92 (InGaZn2) 3.27 -2.34 -2.16 -2.05 -2.33 0.67", "O 122 (In2GaZn) 3.32 4.12 4.37 4.09 4.55 0.49", "O 116 (In3) 3.44 6.33 5.30 4.74 5.63 0.37", "O 94 (In2Zn2) 3.56 1.65 1.79 1.73 1.82 0.48", "In 12 (6 O) 3.57 -188 189 186 198 0.97", "O 146 (In3Ga) 3.57 2.29 2.50 2.32 2.62 0.74", "Zn 66 (4 O) 3.59 -23.0 -22.6 -22.8 -23.4 0.69", "O 118 (In2Zn2) 3.63 -1.91 -2.12 -2.05 -2.18 0.84", "In 20 (6 O, was 5 O) 3.69 -155 -198 -196 -209 0.47", "Zn 55 (5 O) 3.78 -17.0 18.6 19.1 18.8 0.85", "Ga 32 (4 O) 3.80 -14.4 -13.5 -13.6 -14.1 0.85", "O 148 (InGaZn) 3.86 5.43 4.92 -4.50 5.15 0.98", "O 73 (In4, was In3) 3.99 4.39 3.81 3.48 4.04 0.61"]}, "run_times": ["r²SCAN ground state, with core levels and field gradients, in VASP, 2 runs (168 to 169 atoms): 680 to 764 s each on 16 vCPUs (AMD EPYC, Intel Xeon).", "LAK ground state, with core levels and field gradients, in VASP (169 atoms): 650 s on 16 vCPUs (AMD EPYC).", "HSE06 ground state, with core levels and field gradients, in VASP (169 atoms): 2,489 s on 16 vCPUs (AMD EPYC)."]}